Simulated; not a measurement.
{"formula": "Li3BiMnO6", "space_group": "C2", "property": "band gap", "method": {"name": "HSE06, without phonons or spin–orbit coupling, but for the values that name the coupling", "program": "dft", "known_error": "In our tests on 44 magnetic insulators of 3d metals, HSE06 missed the measured gap, mostly an edge of absorption, by 0.7 eV on average, and was usually too wide."}, "notes": ["Whether the gap is direct is judged in the zone of the magnetic cell, which is twice as large as the crystal's primitive cell and folds its bands.", "Excitations within a partly filled d shell can absorb light far below this gap.", "That is with the moments along c, and is only an estimate, since a magnet's band edges may be other states in the two methods.", "The remaining notes are on the crystal's structure and ground state.", "r²SCAN+U can choose the wrong magnetic order, or give one to a crystal that really has none."], "structure": {"cell": {"a": 5.106, "b": 9.308, "c": 5.124, "beta": 103.92}, "sites": [["Li", "2a", 0, 0, 0], ["Li", "2a", 0, 0.3381, 0], ["Li", "2b", 0, 0.2228, 0.5], ["Bi", "2b", 0, 0.5559, 0.5], ["Mn", "2b", 0, 0.8799, 0.5], ["O", "4c", 0.2096, 1.0223, 0.7232], ["O", "4c", 0.2149, 0.7307, 0.7056], ["O", "4c", 0.2549, 0.8929, 0.2777]], "relaxed_in": "r²SCAN+U (U = 1.7 eV on Mn)", "starting_structure": "a calculated one from the Open Quantum Materials Database"}, "values": {"band_gap_eV": 3.58, "gap_type": "indirect", "least_direct_gap_eV": 3.64, "band_gap_with_spin_orbit_eV": 3.6, "sizes_of_the_largest_moments_within_atomic_spheres_μB": {"Mn": 2.65}}, "ground_state": {"method": "r²SCAN+U", "program": "dft", "energy_above_hull_meV_per_atom": 66, "band_gap_eV": 2.62, "band_gap_with_spin_orbit_eV": 2.64, "magnetic_order": "antiferromagnetic"}, "notes_on_the_results": {"notes": ["The gap with spin–orbit coupling is HSE06's, plus the 0.02 eV that the coupling adds to the gap in r²SCAN+U on this structure."]}, "run_times": {"this_property": ["HSE06 single point with band energies (22 atoms, 32 k-points, bands at 9 k-points, spin-polarised): 1.7 min on 16 vCPUs (Intel Xeon)."]}}